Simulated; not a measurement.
{"formula": "TlCoF5", "space_group": "C2/c", "property": "magnetic ordering temperature, exchange couplings and magnons", "method": {"name": "r²SCAN+U (U = 2.3 eV on Co) fit to collinear orders' energies, with a classical Monte Carlo", "program": "The DFT code and UppASD 6.0.2", "known_error": "On oxides and fluorides with a U it was mostly too low, and came within a quarter of the measured ordering temperature for 7 of 9 in our first test but only 1 of 11 in a second, where it gave 0.1 to 2 times the measured one, and it was far too high for a ferromagnetic iodide."}, "notes": ["The couplings are from the energies of collinear orders, with the relaxed crystal held. 16 runs were made, in cells of up to 28 atoms. The k-meshes have 24 to 48 points.", "The magnons are from linear spin-wave theory without anisotropy.", "The Curie–Weiss temperature is much rougher than an ordering temperature, and can have the wrong sign where couplings compete.", "A coupling's neighbours are the number of such pairs that an atom of its first site has, on average.", "With the same couplings, quantum spins S would have mean-field and Curie–Weiss temperatures (S + 1)/S times as large as these classical ones.", "With a U the couplings and magnons may still be too strong. Classical spins order too low, which can hide that in the temperature.", "The values leave out spin–orbit coupling.", "The remaining notes are on the crystal's structure and ground state.", "In our tests on five chlorides and bromides, the gap in r²SCAN with a U was up to 1.5 eV too narrow. We have tested no fluoride, whose gap may be several eV too narrow.", "r²SCAN+U can choose the wrong magnetic order, or give one to a crystal that really has none."], "structure": {"cell": {"a": 8.924, "b": 6.604, "c": 7.523, "beta": 114.23}, "sites": [["Tl", "4e", 0, 0.4485, 0.25], ["Co", "4a", 0, 0, 0], ["F", "4e", 0, 0.1048, 0.25], ["F", "8f", 0.018, 0.3069, 0.9675], ["F", "8f", 0.2437, 0.0401, 0.6311]], "relaxed_in": "r²SCAN+U (U = 2.3 eV on Co)", "starting_structure": "a calculated one from the Alexandria database"}, "values": {"neel_temperature_K": 15, "mean_field_temperature_K": 44, "curie_weiss_temperature_K": -45, "model_keeps_the_order": true, "magnon_bandwidth_meV": 7.7, "fastest_magnon_speed_km_per_s": 4.2, "slowest_magnon_speed_km_per_s": 1.1, "mean_spins_with_what_they_induce_μB": {"Co": 3.0}, "chief_couplings": [{"pair": "Co–Co", "distance_Å": 3.76, "neighbours": 2, "spins": "opposed", "J_meV": -5.18}, {"pair": "Co–Co", "distance_Å": 5.55, "neighbours": 2, "spins": "opposed", "J_meV": -1.09}, {"pair": "Co–Co", "distance_Å": 5.55, "neighbours": 2, "spins": "opposed", "J_meV": 0.52}, {"pair": "Co–Co", "distance_Å": 5.58, "neighbours": 4, "spins": "parallel", "J_meV": -0.06}]}, "ground_state": {"method": "r²SCAN+U", "program": "dft", "energy_above_hull_meV_per_atom": 25, "magnetic_order": "antiferromagnetic"}, "notes_on_the_results": {"notes": ["They are fitted to E = −Σ J e·e over pairs of unit vectors, so a positive J favours parallel spins. There are 7 couplings, out to 7.6 Å, which take in those of longer bonds. Of the couplings, 3 are too small to tell from none, and taken as none. The fit misses the energies by 0.07 meV per spin, where those energies span 12 meV per spin.", "All of one atom's couplings add up to: Co +11.3 meV. In such a sum each counts as positive where it favours this order. In the model, parallel spins lie 11 meV per spin above this order, with the structure held.", "In the model this order is stable against every small turn, so no spiral, canting or other order lies lower."]}, "run_times": {"this_property": ["r²SCAN+U single point, 14 runs (28 atoms, spin-polarised): from 12 s to 30 s (both of those: 24 k-points) on 16 vCPUs (Intel Xeon), summing to 4.9 min.", "r²SCAN+U single point, 2 runs (14 atoms, 48 k-points, spin-polarised): 15 to 17 s each on 4 vCPUs (Intel Xeon).", "UppASD, classical Heisenberg Monte Carlo temperature scan with the model's ground state and spin waves (4 spins and 20 couplings per cell, supercells of some thousands of spins): 17 s on 16 vCPUs (Intel Xeon).", "Together these used 86 vCPU-minutes."]}}